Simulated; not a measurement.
{"title": "A matched pair for the selective deposition of Mo: MoCl₅, with SiPh(OMe)₃ as the inhibitor, on Mo(110) and on SiO₂", "precursor": "MoCl₅ [molybdenum pentachloride]", "inhibitor": "SiPh(OMe)₃ [trimethoxy(phenyl)silane]", "co-reactant": "H₂ [hydrogen]", "series": ["Selective deposition: MoCl₅ [molybdenum pentachloride], after each inhibitor, on two surfaces. The first is bare Mo(110), and the second is amorphous SiO₂ with 4.1 OH per nm²"], "method": "Plane-wave PAW DFT, on periodic slabs. Learned potentials quenched any glass and proposed the poses and paths, and r²SCAN+rVV10 refined the lowest, so it gives the structures, bond lengths and charges. The other functionals' energies are single points on those structures, with hybrids only where the slab has a gap. A lower pose or path may exist, and only a few sorts of first reaction were searched. On a layer those were up to three sorts at what is left of the surface, and one attack on the inhibitor.", "known_errors": "Such calculations failed our test of whether they predict a measured selectivity. A kinetic rule, which we fixed beforehand, turned their energies into a call of growth on one surface, on the other, or with no selectivity. It was right for 22 of 50 published cases (44%), where always saying “no selectivity” is right for 25. Of the 25 selective cases it got 6 and had 3 backwards, and it called 9 of the other 25 selective. Where all the functionals agreed it was right for 19 of 38. On 24 further cases it got 11, as does that same guess. This tests the slabs, the energies and that rule together, and says nothing of any one energy's accuracy. The simpler comparisons of rates that are given here weren't tested themselves, and neither they nor the methods' agreement should be read as a forecast of whether or where a film grows. Each surface is one small, ideal patch, which is taken to stay as it is. A rate is that of the most reactive site that was found, however scarce, so a face with few such sites can seem as reactive as one with many. Steps, grain boundaries, dirt, later reactions, the precursor's decomposition in the gas and the growth of nuclei are left out, so a ratio of first steps' rates isn't a film's selectivity. This method's transition states missed our check against measurements: r²SCAN+rVV10 put 18 of 19, mostly of small molecules on silicon and metals, lower against the gas than experiments do, and was off by 0.38 eV on average (76% of their mean size, or 3.7 decades in a rate at 250 °C), and rev-vdW-DF2 by 0.30 eV (59%). A second check judged r²SCAN+rVV10's mean errors by pass marks that we fixed beforehand. Its measurements are mostly of small molecules, and its desorptions mostly of weakly bound ones, near 200 K. The 55 free-energy barriers to desorption from metals were 22% off, mostly too high, which passes, but is no better than guessing one value for all (rev-vdW-DF2 was 30% off, mostly too low, and misses). Without Au and Ag r²SCAN+rVV10's error is 32%, which would miss. The 31 on bare oxides and graphite were 18% off, which passes (rev-vdW-DF2 was 29% off, and misses). The 20 prefactors of desorption were 1.5 decades off, mostly too high, which only just passes, but is no better than guessing one value for all. The 16 free-energy barriers to a first reaction on metals were 26% off, mostly too low, which misses (rev-vdW-DF2 was 26% off, mostly too low, and misses). The 14 free-energy barriers to a layer's decomposition on metals were 51% off, mostly too high, which misses, and is no better than guessing one value for all (rev-vdW-DF2 was 50% off, and misses). The worst was four times too high, in a perfect layer that left its fragments no free site, and 3 more layers gave no value. The 10 chances that a precursor reacts at a collision were 4.2 decades off, too high in 8, which misses, and is no better than guessing one value for all (rev-vdW-DF2 was 4.0 decades off, too high in 8, and misses). About half of those references are our estimates from the dose that saturates a face, whereas the calculation is for its best site. The 12 chances that H₂ or CH₄ reacts at a collision with a metal were 1.6 decades off, too high in 12, which passes (rev-vdW-DF2 was 1.0 decades off, too high in 10, and passes). The 43 full layers' densities were 27% off, which misses. On metals the outcome was right for 42 of 43 molecules that react on heating, and 18 of 27 that leave whole, which misses. Another 5 of its slowest cases hadn't ended. No rate was checked for a precursor of Mo, Ru or Hf, on a native oxide, or for any precursor on a layer. The SiO₂ slab isn't in its lowest form. The values here count from the slab as it was prepared, unless they say otherwise.", "definitions": "Energies are electronic ones, in eV, with no zero-point term. A binding energy, a top and a reaction energy count from the surface and the molecule apart, and are negative where they lie lower. A reaction's top is its highest saddle, or what stands in for one, and its products may lie higher still. Its barrier is that top above the whole molecule's bound state, as it's given. No barrier was searched between that state and the gas or a path's start, so the desorption barrier is taken as the binding's size. A reaction's values are those of the site where its path was followed, and its product may lie lower at another. A table of the fastest reaction's rates takes each method's own fastest at each temperature. But on a layer each reaction's way in from the gas was followed too, and gives the top where it's the harder step. A layer's loss counts from the intact layer, with any co-reactant apart. It's that of one of the better-held molecules, so a weaker one may go sooner, and the last ones later. A method that has no value for it is given r²SCAN+rVV10's in the fates. Those and the uptakes are a freshly dosed layer's, before any co-reactant. A star marks what is bound to the surface, and ·H a molecule or ligand that has taken up a hydrogen.", "rates": {"about": "Rates are by transition-state theory, from each named method's energies on r²SCAN+rVV10's structures, with a value for each temperature. The spread is the range of the methods' logarithms. rev-vdW-DF2 and optB88-vdW are close kin, so their agreement shows little. Gases are ideal, with their translation, rigid rotation, symmetry number and spin. Calculated vibrations are r²SCAN+rVV10's harmonic ones, of the whole molecule and of the surface's light atoms that it engages. A small imaginary one counts as real, and any under 50 cm⁻¹ is raised to that. Vibrations from the clean face are r²SCAN+rVV10's harmonic ones for the same sort of state without the inhibitor, so they leave out any entropy that crowding takes. Estimated vibrations come from a rule of ours, which turns a gas's rigid motions into soft vibrations and is fitted to calculated ones, so their prefactors are only typical ones. On 919 calculated states, most of them outside that fit, it misses the free energy's thermal part by 12% on average (about 13-fold in a rate at 280 °C), and by far more with bulky ligands, so it's shifted to match a like calculated state where there is one. Every site is taken to cover 0.2 nm², to match the calculated one, to ignore its neighbours and to trap each molecule that strikes it while it's empty. Desorption follows from that by detailed balance. “At once” marks a constant over kT/h, about 10¹³ s⁻¹, where this theory fails and no spread is given. A reaction's rate is how fast an unreacted site is converted for good, if that were its only reaction. A product can fall back until its by-product leaves, or until a further step uses it up, which is assumed to take a second. Only the time that a site spends unreacted is counted, so a rate can exceed that step's. A reaction with no barrier, whose product lies below the bound molecule, is taken straight from the gas, with no wait as that molecule, so its rate is an upper limit. A layer's group that leaves as a molecule counts as lost only once it's in the gas. An H atom that splits off an arriving molecule on a metal is assumed not to return. The rate includes the wait for a molecule, so it can't exceed the collisions, and methods that all reach that limit may still differ on the barrier. Tunnelling, other conformers and a weakly bound molecule's free gliding are left out, so the spread isn't the whole error. These are single steps on an ideal face, and not rates of growth.", "celsius": [250, 400, 550], "pressures_Pa": {"precursor": 10, "inhibitor": 100, "co-reactant": 100}}, "surfaces": {"Mo(110)": {"is": "bare Mo(110)", "work_function_eV": {"r²SCAN+rVV10": 4.74}}, "SiO₂": {"is": "amorphous SiO₂ with 4.1 OH per nm²", "note": "This is one patch of 1.5 nm² of one glass, whose sites differ from each other and from other patches'. It has strained small rings, and hollows about 5 Å deep.", "slab's_band_edges_from_the_vacuum_eV": {"r²SCAN+rVV10": {"highest_filled": -8.15, "lowest_empty": -1.93}, "HSE06-D3(BJ)": {"highest_filled": -9.09, "lowest_empty": -1.75}}}}, "precursor_on_the_clean_surfaces": {"Mo(110)": {"cell": "1.12 nm², 64 atoms before the gas, 3×3 k-points and 510 eV", "doubts": ["Some of these results are doubtful; see the notes after them."], "whole_molecule": {"held_by": "4 bonds between its Mo and the face's Mo and 8 bonds between its Cl and the face's Mo", "shortest_distances_Å": {"its Mo to the face's Mo": 2.58, "its Cl to the face's Mo": 2.41}, "its_most_stretched_bond": "Mo–Cl, by 16%", "bader_charge_of_the_bound_molecule_e": -1.8, "binding_energy_eV": {"r²SCAN+rVV10": -6.78, "rev-vdW-DF2": -6.31, "optB88-vdW": -6.23, "spread": "0.55 eV (8%)"}, "vibrations": "calculated", "desorption": {"log10_prefactor_per_second_at_400_C": 17.4, "log10_rate_constant_per_second": {"r²SCAN+rVV10": [-46.6, -32.3, -23.3], "rev-vdW-DF2": [-42.0, -28.8, -20.4], "optB88-vdW": [-41.3, -28.2, -19.9], "spread": [5.3, 4.1, 3.4]}}}, "fastest_reaction_by_r²SCAN+rVV10_at_400_C": {"equation": "MoCl₅ → MoCl₄* + Cl*", "doubts": ["Some of these results are doubtful; see the notes after them."], "sort": "scission of its Mo–Cl bond", "bader_charge_of_the_gas's_atoms_at_its_end_e": -2.19, "reaction_energy_eV": {"r²SCAN+rVV10": -7.56, "rev-vdW-DF2": -6.98, "optB88-vdW": -6.85, "spread": "0.71 eV (9%)"}, "vibrations": "calculated", "notes_on_the_results": {"doubts": ["No barrier was found on the path to its product, so its rate is an upper limit."]}}, "log10_rate_of_the_fastest_reaction_per_site_per_second": {"r²SCAN+rVV10": [4.1, 4.1, 4.0], "rev-vdW-DF2": [4.1, 4.1, 4.0], "optB88-vdW": [4.1, 4.1, 4.0], "spread": [0.0, 0.0, 0.0]}, "notes_on_the_results": {"doubts": ["The search for poses also met a reacted state (MoCl₅ → MoCl₃* + Cl* + Cl*) at about -7.7 eV in r²SCAN+rVV10, below the bound molecule and every product on the surface that is given. No path to it is given, so the molecule may be held more firmly than these values and rates suggest."]}}, "SiO₂": {"cell": "1.45 nm², 101 atoms before the gas, 1×1 k-points and 540 eV", "whole_molecule": {"held_by": "1 bond between its Mo and the face's O and 1 hydrogen bond between its Cl and the face's H", "shortest_distances_Å": {"its Mo to the face's O": 2.28, "its Cl to the face's H": 2.11}, "bader_charge_of_the_bound_molecule_e": -0.04, "binding_energy_eV": {"r²SCAN+rVV10": -1.08, "rev-vdW-DF2": -0.9, "optB88-vdW": -1.18, "HSE06-D3(BJ)": -1.15, "spread": "0.28 eV (26%)"}, "vibrations": "calculated", "desorption": {"log10_prefactor_per_second_at_400_C": 17.6, "log10_rate_constant_per_second": {"r²SCAN+rVV10": [8.3, 10.4, 11.7], "rev-vdW-DF2": [10.0, 11.7, 12.8], "optB88-vdW": [7.4, 9.7, 11.1], "HSE06-D3(BJ)": [7.6, 9.9, 11.3], "spread": [2.6, 2.0, 1.7]}}}, "fastest_reaction_by_r²SCAN+rVV10_at_400_C": {"equation": "O–H* + MoCl₅ → O–MoCl₄* + HCl", "doubts": ["Some of these results are doubtful; see the notes after them."], "sort": "exchange of its Cl with the face's O–H", "lengths_at_its_top_Å": {"O–H, parting": 1.83, "H–Cl, forming": 1.31, "Mo–O, forming": 1.96}, "barrier_eV": {"r²SCAN+rVV10": 0.66, "rev-vdW-DF2": 0.6, "optB88-vdW": 0.56, "HSE06-D3(BJ)": 0.64, "spread": "0.10 eV (15%)"}, "top_eV": {"r²SCAN+rVV10": -0.41, "rev-vdW-DF2": -0.31, "optB88-vdW": -0.62, "HSE06-D3(BJ)": -0.51, "spread": "0.31 eV (76%)"}, "reaction_energy_with_the_by_product_in_the_gas_eV": {"r²SCAN+rVV10": -0.2, "rev-vdW-DF2": -0.15, "optB88-vdW": -0.4, "HSE06-D3(BJ)": -0.35, "spread": "0.25 eV (125%)"}, "the_same_with_the_product_settled_to_a_lower_form_which_the_rates_do_not_use_eV": {"r²SCAN+rVV10": -0.67, "rev-vdW-DF2": -0.5, "optB88-vdW": -0.65, "HSE06-D3(BJ)": -0.72, "spread": "0.22 eV (33%)"}, "desorption_barrier_of_the_by_product_eV": {"r²SCAN+rVV10": 0.34, "rev-vdW-DF2": 0.31, "optB88-vdW": 0.4, "HSE06-D3(BJ)": 0.37, "spread": "0.09 eV (26%)"}, "vibrations": "calculated", "log10_prefactor_per_second_at_400_C": 13.3, "notes_on_the_results": {"doubts": ["Another proposed path, which might be lower, came to nothing in DFT."]}}, "log10_rate_of_the_fastest_reaction_per_site_per_second": {"r²SCAN+rVV10": [3.1, 2.3, 1.8], "rev-vdW-DF2": [2.2, 1.6, 1.2], "optB88-vdW": [4.1, 3.7, 3.1], "HSE06-D3(BJ)": [3.8, 3.0, 2.4], "spread": [1.9, 2.1, 1.9]}, "other_reactions": [{"equation": "MoCl₅ → MoCl₄* + Cl*", "no_result": "DFT followed it, but its top, its product or its rate was unsound, so its values are left out. As calculated it wasn't clearly faster than those that are given, though it might be."}]}}, "inhibitor_on_the_clean_surfaces": {"Mo(110)": {"cell": "1.12 nm², 64 atoms before the gas, 3×3 k-points and 540 eV", "doubts": ["Some of these results are doubtful; see the notes after them."], "whole_molecule": {"held_by": "10 bonds between its C and the face's Mo, 2 bonds between its O and the face's Mo and 1 bond between its Si and the face's Mo", "shortest_distances_Å": {"its C to the face's Mo": 2.18, "its O to the face's Mo": 2.28, "its Si to the face's Mo": 3.14}, "its_most_stretched_bond": "C–C, by 5%", "bader_charge_of_the_bound_molecule_e": -1.36, "binding_energy_eV": {"r²SCAN+rVV10": -4.49, "rev-vdW-DF2": -3.99, "optB88-vdW": -3.8, "spread": "0.69 eV (15%)"}, "vibrations": "calculated", "desorption": {"log10_prefactor_per_second_at_400_C": 20.7, "log10_rate_constant_per_second": {"r²SCAN+rVV10": [-22.4, -12.8, -6.7], "rev-vdW-DF2": [-17.6, -9.0, -3.6], "optB88-vdW": [-15.9, -7.7, -2.5], "spread": [6.5, 5.1, 4.2]}}}, "fastest_reaction_by_r²SCAN+rVV10_at_400_C": {"equation": "SiPh(OMe)₃ → C₉H₁₃O₃Si* + H*, by C–H scission", "doubts": ["Some of these results are doubtful; see the notes after them."], "sort": "scission of one of its C–H bonds", "lengths_at_its_top_Å": {"C–H, parting": 1.47}, "bader_charge_of_the_gas's_atoms_at_its_end_e": -2.35, "barrier_eV": {"r²SCAN+rVV10": 0.86, "rev-vdW-DF2": 0.81, "optB88-vdW": 0.89, "spread": "0.08 eV (9%)"}, "top_eV": {"r²SCAN+rVV10": -3.63, "rev-vdW-DF2": -3.17, "optB88-vdW": -2.92, "spread": "0.71 eV (20%)"}, "reaction_energy_eV": {"r²SCAN+rVV10": -5.09, "rev-vdW-DF2": -4.48, "optB88-vdW": -4.21, "spread": "0.88 eV (17%)"}, "vibrations": "calculated and estimated", "log10_prefactor_per_second_at_400_C": 12.2, "notes_on_the_results": {"doubts": ["By r²SCAN+rVV10 at 400 °C its H could return within a second, so its rate holds only if that H is carried off.", "On its path the molecule comes near its periodic image, so the values include that contact."]}}, "log10_rate_of_the_fastest_reaction_per_site_per_second": {"r²SCAN+rVV10": [4.8, 5.1, 5.1], "rev-vdW-DF2": [4.9, 5.1, 5.1], "optB88-vdW": [4.7, 5.1, 5.1], "spread": [0.2, 0.0, 0.0]}, "other_reactions": [{"equation": "SiPh(OMe)₃ → SiPh(OMe)₂* + OMe*", "doubts": ["Some of these results are doubtful; see the notes after them."], "r²SCAN+rVV10": {"top_eV": -3.98, "reaction_energy_eV": -5.04}, "notes_on_the_results": {"doubts": ["At 400 °C its product mostly falls back.", "On its path the molecule comes near its periodic image, so the values include that contact.", "Its reaction energy is that of a lower form of the product, to which no way was calculated."]}}], "notes_on_the_results": {"doubts": ["The bound molecule comes within 2.8 Å of its periodic image, so its energy includes that contact."]}}, "SiO₂": {"cell": "1.45 nm², 101 atoms before the gas, 1×1 k-points and 540 eV", "whole_molecule": {"held_by": "2 hydrogen bonds between its O and the face's H", "shortest_distances_Å": {"its O to the face's H": 1.67}, "bader_charge_of_the_bound_molecule_e": 0.09, "binding_energy_eV": {"r²SCAN+rVV10": -1.46, "rev-vdW-DF2": -1.38, "optB88-vdW": -1.76, "HSE06-D3(BJ)": -1.63, "ωB97M-V": -1.53, "spread": "0.38 eV (26%)"}, "vibrations": "calculated", "desorption": {"log10_prefactor_per_second_at_400_C": 19.8, "log10_rate_constant_per_second": {"r²SCAN+rVV10": [7.0, 9.9, 11.7], "rev-vdW-DF2": [7.8, 10.5, 12.2], "optB88-vdW": [4.1, 7.6, 9.8], "HSE06-D3(BJ)": [5.4, 8.6, 10.6], "ωB97M-V": [6.3, 9.4, 11.3], "spread": [3.7, 2.9, 2.4]}}}, "fastest_reaction_by_r²SCAN+rVV10_at_400_C": {"equation": "O–H* + SiPh(OMe)₃ → O–SiPh(OMe)₂* + MeOH", "sort": "exchange of its OMe with the face's O–H", "lengths_at_its_top_Å": {"O–H, parting": 1.34, "Si–O, parting": 1.77, "H–O, forming": 1.09, "Si–O, forming": 2.07}, "barrier_eV": {"r²SCAN+rVV10": 1.35, "rev-vdW-DF2": 1.34, "optB88-vdW": 1.36, "HSE06-D3(BJ)": 1.48, "ωB97M-V": 1.41, "spread": "0.14 eV (10%)"}, "top_eV": {"r²SCAN+rVV10": -0.11, "rev-vdW-DF2": -0.04, "optB88-vdW": -0.4, "HSE06-D3(BJ)": -0.14, "ωB97M-V": -0.11, "spread": "0.36 eV (327%)"}, "reaction_energy_with_the_by_product_in_the_gas_eV": {"r²SCAN+rVV10": -0.95, "rev-vdW-DF2": -0.85, "optB88-vdW": -1.18, "HSE06-D3(BJ)": -1.11, "ωB97M-V": -1.04, "spread": "0.33 eV (35%)"}, "desorption_barrier_of_the_by_product_eV": {"r²SCAN+rVV10": 0.52, "rev-vdW-DF2": 0.46, "optB88-vdW": 0.54, "HSE06-D3(BJ)": 0.49, "ωB97M-V": 0.49, "spread": "0.08 eV (15%)"}, "vibrations": "calculated", "log10_prefactor_per_second_at_400_C": 10.8}, "log10_rate_of_the_fastest_reaction_per_site_per_second": {"r²SCAN+rVV10": [-3.4, -3.5, -3.6], "rev-vdW-DF2": [-4.0, -4.0, -4.0], "optB88-vdW": [-1.7, -1.3, -1.8], "HSE06-D3(BJ)": [-3.2, -3.3, -3.4], "ωB97M-V": [-3.3, -3.5, -3.6], "spread": [2.3, 2.7, 2.2]}}}, "inhibitor_layers": {"Mo(110)": {"form": "a layer of SiC₉H₁₃O₃ from SiPh(OMe)₃, held by C–Mo and O–Mo bonds (SiPh(OMe)₃ → SiC₉H₁₃O₃* + ½ H₂)", "molecules_in_the_cell": 2, "molecules_per_nm2": 1.3, "height_Å": 6.3, "bonds_to_the_face": {"Si–Mo": {"for_each_molecule": 1.0, "mean_Å": 3.16}, "C–Mo": {"for_each_molecule": 13.0, "mean_Å": 2.44}, "O–Mo": {"for_each_molecule": 2.0, "mean_Å": 2.3}}, "share_of_the_face_hidden_from_above": 0.79, "widest_opening_from_above_Å": 3.1, "widest_opening_with_one_missing_Å": 6.3, "energy_of_adding_the_first_eV": {"r²SCAN+rVV10": -4.38, "rev-vdW-DF2": -3.94, "optB88-vdW": -3.69, "spread": "0.69 eV (16%)"}, "loss_by_H₂": {"equation": "C₉H₁₃O₃Si* + H₂ → SiPh(OMe)₃ + H*", "doubts": ["Some of these results are doubtful; see the notes after them."], "top_eV": {"r²SCAN+rVV10": -0.01, "rev-vdW-DF2": 0.08, "optB88-vdW": 0.11, "spread": "0.12 eV"}, "note": "In r²SCAN+rVV10 its top is crossed far faster than this, and the rate is set by the escape of what leaves.", "reaction_energy_with_the_by_product_adsorbed_eV": {"r²SCAN+rVV10": -0.96, "rev-vdW-DF2": -0.85, "optB88-vdW": -0.92, "spread": "0.11 eV (11%)"}, "reaction_energy_with_the_by_product_in_the_gas_eV": {"r²SCAN+rVV10": 3.21, "rev-vdW-DF2": 2.85, "optB88-vdW": 2.68, "spread": "0.53 eV (17%)"}, "vibrations": "calculated", "log10_rate_per_molecule_per_second": {"r²SCAN+rVV10": [-25.9, -15.1, -8.5], "rev-vdW-DF2": [-19.8, -10.5, -5.8], "optB88-vdW": [-17.6, -8.9, -4.8], "spread": [8.3, 6.2, 3.7]}, "notes_on_the_results": {"doubts": ["Its path passes through a minimum at -1.59 eV in r²SCAN+rVV10, and its rate includes the wait there, with another state's vibrations standing in for that minimum's.", "The layer is crowded, in that its weakest molecule gains 0.3 eV less than a lone one in r²SCAN+rVV10. Any one molecule's loss can relieve that, so a fast loss may only thin the layer."]}}}, "SiO₂": {"form": "a layer of SiC₈H₁₁O₂ from SiPh(OMe)₃, held by Si–O bonds, in place of some of the face's H (SiPh(OMe)₃ + H* → SiC₈H₁₁O₂* + CH₄O)", "molecules_in_the_cell": 3, "molecules_per_nm2": 2.1, "height_Å": 5.2, "bonds_to_the_face": {"Si–O": {"for_each_molecule": 1.0, "mean_Å": 1.64}}, "hydrogen_bonds": {"the face's O–H to its O": {"for_each_molecule": 0.3, "mean_Å": 1.68}}, "share_of_the_face_hidden_from_above": 0.9, "widest_opening_from_above_Å": 2.0, "widest_opening_with_one_missing_Å": 5.1, "face's_protons_left_in_the_cell": {"O–H": 3}, "energy_of_adding_the_first_eV": {"r²SCAN+rVV10": -0.96, "rev-vdW-DF2": -0.93, "optB88-vdW": -1.13, "HSE06-D3(BJ)": -1.12, "ωB97M-V": -1.0, "spread": "0.20 eV (21%)"}, "loss_by_heat": {"equation": "C₈H₁₁O₂Si* + H* → C₆H₆ + C₂H₆O₂Si*", "doubts": ["Some of these results are doubtful; see the notes after them."], "top_eV": {"r²SCAN+rVV10": 1.72, "rev-vdW-DF2": 1.67, "optB88-vdW": 1.67, "HSE06-D3(BJ)": 1.93, "ωB97M-V": 1.82, "spread": "0.26 eV (15%)"}, "reaction_energy_with_the_by_product_in_the_gas_eV": {"r²SCAN+rVV10": -0.49, "rev-vdW-DF2": -0.43, "optB88-vdW": -0.24, "HSE06-D3(BJ)": -0.34, "ωB97M-V": -0.43, "spread": "0.25 eV (51%)"}, "vibrations": "calculated", "log10_rate_per_molecule_per_second": {"r²SCAN+rVV10": [-4.1, -0.4, 2.0], "rev-vdW-DF2": [-3.5, 0.0, 2.3], "optB88-vdW": [-3.5, 0.1, 2.3], "HSE06-D3(BJ)": [-6.0, -1.9, 0.7], "ωB97M-V": [-5.0, -1.1, 1.4], "spread": [2.5, 2.0, 1.6]}, "notes_on_the_results": {"doubts": ["The layer is crowded, in that its weakest molecule gains 0.4 eV less than a lone one in r²SCAN+rVV10. Any one molecule's loss can relieve that, so a fast loss may only thin the layer."]}}, "loss_by_H₂": {"equation": "C₈H₁₁O₂Si* + H₂ → C₈H₁₂O₂Si + H*", "doubts": ["Some of these results are doubtful; see the notes after them."], "top_eV": {"r²SCAN+rVV10": 2.54, "rev-vdW-DF2": 2.48, "optB88-vdW": 2.59, "HSE06-D3(BJ)": 2.51, "ωB97M-V": 2.68, "spread": "0.20 eV (8%)"}, "reaction_energy_with_the_by_product_in_the_gas_eV": {"r²SCAN+rVV10": 1.88, "rev-vdW-DF2": 1.71, "optB88-vdW": 2.15, "HSE06-D3(BJ)": 1.87, "ωB97M-V": 2.01, "spread": "0.44 eV (23%)"}, "vibrations": "calculated", "log10_rate_per_molecule_per_second": {"r²SCAN+rVV10": [-21.7, -16.2, -12.6], "rev-vdW-DF2": [-21.1, -15.7, -12.3], "optB88-vdW": [-22.2, -16.6, -13.0], "HSE06-D3(BJ)": [-21.5, -16.0, -12.5], "ωB97M-V": [-23.1, -17.2, -13.5], "spread": [2.0, 1.5, 1.2]}, "notes_on_the_results": {"doubts": ["The layer is crowded, in that its weakest molecule gains 0.4 eV less than a lone one in r²SCAN+rVV10. Any one molecule's loss can relieve that, so a fast loss may only thin the layer."]}}, "notes_on_the_results": {"doubts": ["By r²SCAN+rVV10 this form wouldn't be taken up in 100 s at 100 Pa and then stay for a second, between 100 and 300 °C, so the layer may not form."]}}}, "precursor_on_a_full_layer": {"Mo(110)": {"cell": "1.54 nm², with 140 atoms in the slab and its layer, 2×2 k-points and a cutoff of 540 eV", "not_searched": ["No further reaction was searched, since in the learned potential the precursor reacts freely with the face itself."], "whole_molecule": {"held_by": "bonding of its Cl to the face's Mo", "shortest_distances_Å": {"its Cl to the face's Mo": 2.47}, "height_of_its_Mo_above_the_undisturbed_layer's_highest_heavy_atom_Å": -1.3, "bader_charge_of_the_bound_molecule_e": -1.53, "binding_energy_eV": {"r²SCAN+rVV10": -4.23, "rev-vdW-DF2": -3.35, "optB88-vdW": -3.61, "spread": "0.88 eV (21%)"}, "vibrations": "estimated", "desorption": {"log10_prefactor_per_second_at_400_C": 18.1, "log10_rate_constant_per_second": {"r²SCAN+rVV10": [-21.4, -12.6, -7.0], "rev-vdW-DF2": [-12.9, -6.0, -1.6], "optB88-vdW": [-15.5, -8.0, -3.2], "spread": [8.5, 6.6, 5.4]}}}, "fastest_reaction_by_r²SCAN+rVV10_at_400_C": {"equation": "MoCl₅ → MoCl₄* + Cl*, where the product has changes beyond this equation (1 more Cl parted from the Mo)", "doubts": ["Some of these results are doubtful; see the notes after them."], "sort": "scission of its Mo–Cl bond", "reaction_energy_eV": {"r²SCAN+rVV10": -6.38, "rev-vdW-DF2": -5.89, "optB88-vdW": -5.89, "spread": "0.49 eV (8%)"}, "vibrations": "from the clean face and estimated", "notes_on_the_results": {"doubts": ["No barrier was found on the path to its product, so its rate is an upper limit.", "That nothing hinders its way from the gas is the learned potential's finding alone.", "Other bonds changed too, or an inhibitor was pushed up, and the energies include that."]}}, "log10_rate_of_the_fastest_reaction_per_site_per_second": {"r²SCAN+rVV10": [4.1, 4.1, 4.0], "rev-vdW-DF2": [4.1, 4.1, 4.0], "optB88-vdW": [4.1, 4.1, 4.0], "spread": [0.0, 0.0, 0.0]}, "other_reactions": [{"equation": "MoCl₅ → its products* (Mo–Cl parted)", "doubts": ["Some of these results are doubtful; see the notes after them."], "r²SCAN+rVV10": {"reaction_energy_eV": -5.52}, "notes_on_the_results": {"doubts": ["No barrier was found.", "That nothing hinders its way from the gas is the learned potential's finding alone."]}}]}, "SiO₂": {"note": "These take the layer as given, though r²SCAN+rVV10 doesn't show it to stay at 250 or 400 or 550 °C.", "cell": "1.45 nm², with 164 atoms in the slab and its layer, 1×1 k-points and a cutoff of 540 eV", "not_searched": ["The clean face's reaction MoCl₅ → MoCl₄* + Cl* wasn't searched here."], "whole_molecule": {"held_by": "no bond or hydrogen bond, going by distances", "shortest_distances_Å": {"its Cl to an inhibitor's H": 2.7}, "height_of_its_Mo_above_the_undisturbed_layer's_highest_heavy_atom_Å": -0.6, "bader_charge_of_the_bound_molecule_e": -0.03, "binding_energy_eV": {"r²SCAN+rVV10": -0.68, "rev-vdW-DF2": -0.57, "optB88-vdW": -0.86, "HSE06-D3(BJ)": -0.81, "spread": "0.29 eV (43%)"}, "vibrations": "estimated", "desorption": {"log10_prefactor_per_second_at_400_C": 16.5, "log10_rate_constant_per_second": {"r²SCAN+rVV10": [11.4, 12.6, "at once"], "rev-vdW-DF2": [12.4, "at once", "at once"], "optB88-vdW": [9.6, 11.2, 12.1], "HSE06-D3(BJ)": [10.1, 11.6, 12.5], "spread": [2.8, null, null]}}}, "fastest_reaction_by_r²SCAN+rVV10_at_400_C": {"equation": "O–H* + MoCl₅ → O–MoCl₄* + HCl", "doubts": ["Some of these results are doubtful; see the notes after them."], "sort": "exchange of its Cl with the face's O–H", "lengths_at_its_top_Å": {"O–H, parting": 1.97, "H–Cl, forming": 1.33, "Mo–O, forming": 1.88}, "barrier_eV": {"r²SCAN+rVV10": 0.78, "rev-vdW-DF2": 0.91, "optB88-vdW": 0.89, "HSE06-D3(BJ)": 0.95, "spread": "0.17 eV (22%)"}, "top_eV": {"r²SCAN+rVV10": 0.1, "rev-vdW-DF2": 0.34, "optB88-vdW": 0.03, "HSE06-D3(BJ)": 0.14, "spread": "0.31 eV (310%)"}, "reaction_energy_with_the_by_product_in_the_gas_eV": {"r²SCAN+rVV10": 0.39, "rev-vdW-DF2": 0.53, "optB88-vdW": 0.3, "HSE06-D3(BJ)": 0.29, "spread": "0.24 eV (62%)"}, "vibrations": "calculated and from the clean face and estimated", "log10_prefactor_per_second_at_400_C": 11.8, "notes_on_the_results": {"doubts": ["Its saddle wasn't followed down to the reactants and the products.", "In the learned potential its products didn't keep the equation's bonds while they lay together on the surface, so only their energy apart is given."]}}, "log10_rate_of_the_fastest_reaction_per_site_per_second": {"r²SCAN+rVV10": [-2.2, -2.0, -1.7], "rev-vdW-DF2": [-4.5, -3.7, -3.2], "optB88-vdW": [-1.5, -1.4, -1.3], "HSE06-D3(BJ)": [-2.6, -2.2, -2.0], "spread": [3.0, 2.3, 1.9]}, "other_reactions": [{"equation": "O–[C₈H₁₁O₂Si]* + MoCl₅ → O–MoCl₄* + [C₈H₁₁O₂Si]Cl, where the inhibitor's group is in square brackets", "doubts": ["Some of these results are doubtful; see the notes after them."], "r²SCAN+rVV10": {"top_eV": 1.41, "reaction_energy_with_the_by_product_in_the_gas_eV": 0.41}, "notes_on_the_results": {"doubts": ["Its saddle wasn't followed down to the reactants and the products."]}}]}}, "precursor_on_a_layer_with_one_molecule_missing": {"Mo(110)": {"cell": "1.54 nm², with 114 atoms in the slab and its layer, 2×2 k-points and a cutoff of 540 eV", "doubts": ["Some of these results are doubtful; see the notes after them."], "not_searched": ["No further reaction was searched, since in the learned potential the precursor reacts freely with the face itself."], "whole_molecule": {"held_by": "the charge that it has traded with the surface, with no bond or hydrogen bond, going by distances", "shortest_distances_Å": {"its Mo to an inhibitor's O": 2.58}, "height_of_its_Mo_above_the_undisturbed_layer's_highest_heavy_atom_Å": 1.0, "bader_charge_of_the_bound_molecule_e": -0.62, "binding_energy_eV": {"r²SCAN+rVV10": -1.32, "rev-vdW-DF2": -1.0, "optB88-vdW": -1.2, "spread": "0.32 eV (24%)"}, "vibrations": "estimated", "desorption": {"log10_prefactor_per_second_at_400_C": 16.8, "log10_rate_constant_per_second": {"r²SCAN+rVV10": [5.5, 8.0, 9.6], "rev-vdW-DF2": [8.6, 10.5, 11.6], "optB88-vdW": [6.6, 8.9, 10.4], "spread": [3.1, 2.5, 2.0]}}}, "fastest_reaction_by_r²SCAN+rVV10_at_400_C": {"equation": "MoCl₅ → MoCl₄* + Cl*, where the product has changes beyond this equation (3 more Cl parted from the Mo)", "doubts": ["Some of these results are doubtful; see the notes after them."], "sort": "scission of its Mo–Cl bond", "reaction_energy_eV": {"r²SCAN+rVV10": -8.97, "rev-vdW-DF2": -8.39, "optB88-vdW": -8.32, "spread": "0.65 eV (7%)"}, "vibrations": "from the clean face and estimated", "notes_on_the_results": {"doubts": ["No barrier was found on the path to its product, so its rate is an upper limit.", "That nothing hinders its way from the gas is the learned potential's finding alone.", "Other bonds changed too, or an inhibitor was pushed up, and the energies include that."]}}, "log10_rate_of_the_fastest_reaction_per_site_per_second": {"r²SCAN+rVV10": [4.1, 4.1, 4.0], "rev-vdW-DF2": [4.1, 4.1, 4.0], "optB88-vdW": [4.1, 4.1, 4.0], "spread": [0.0, 0.0, 0.0]}, "other_reactions": [{"equation": "MoCl₅ → its products* (Mo–Cl parted)", "doubts": ["Some of these results are doubtful; see the notes after them."], "r²SCAN+rVV10": {"reaction_energy_eV": -8.11}, "notes_on_the_results": {"doubts": ["No barrier was found.", "That nothing hinders its way from the gas is the learned potential's finding alone."]}}], "notes_on_the_results": {"doubts": ["The bound precursor is partly or wholly an ion, with no bond to the face or the layer. Such ions repel, so this binding holds only for about one to a cell, and doesn't show that they would fill the sites. No hybrid checked that transfer of charge, which semilocal functionals tend to overstate."]}}, "SiO₂": {"note": "These take the layer as given, though r²SCAN+rVV10 doesn't show it to stay at 250 or 400 or 550 °C.", "cell": "1.45 nm², with 143 atoms in the slab and its layer, 1×1 k-points and a cutoff of 540 eV", "not_searched": ["The clean face's reaction MoCl₅ → MoCl₄* + Cl* wasn't searched here."], "whole_molecule": {"held_by": "bonding of its Mo to the face's O", "shortest_distances_Å": {"its Mo to the face's O": 2.26}, "height_of_its_Mo_above_the_undisturbed_layer's_highest_heavy_atom_Å": -2.8, "bader_charge_of_the_bound_molecule_e": -0.1, "binding_energy_eV": {"r²SCAN+rVV10": -1.19, "rev-vdW-DF2": -1.0, "optB88-vdW": -1.34, "HSE06-D3(BJ)": -1.34, "spread": "0.34 eV (29%)"}, "vibrations": "estimated", "desorption": {"log10_prefactor_per_second_at_400_C": 17.6, "log10_rate_constant_per_second": {"r²SCAN+rVV10": [6.3, 8.8, 10.4], "rev-vdW-DF2": [8.1, 10.3, 11.6], "optB88-vdW": [4.8, 7.7, 9.5], "HSE06-D3(BJ)": [4.8, 7.7, 9.5], "spread": [3.3, 2.6, 2.1]}}}, "fastest_reaction_by_r²SCAN+rVV10_at_400_C": {"equation": "O–H* + MoCl₅ → O–MoCl₄* + HCl", "sort": "exchange of its Cl with the face's O–H", "lengths_at_its_top_Å": {"O–H, parting": 1.33, "H–Cl, forming": 1.46, "Mo–O, forming": 1.97}, "barrier_eV": {"r²SCAN+rVV10": 1.22, "rev-vdW-DF2": 1.17, "optB88-vdW": 1.19, "HSE06-D3(BJ)": 1.3, "spread": "0.13 eV (11%)"}, "top_eV": {"r²SCAN+rVV10": 0.04, "rev-vdW-DF2": 0.17, "optB88-vdW": -0.15, "HSE06-D3(BJ)": -0.03, "spread": "0.32 eV"}, "reaction_energy_with_the_by_product_in_the_gas_eV": {"r²SCAN+rVV10": -0.43, "rev-vdW-DF2": -0.33, "optB88-vdW": -0.6, "HSE06-D3(BJ)": -0.66, "spread": "0.33 eV (77%)"}, "desorption_barrier_of_the_by_product_eV": {"r²SCAN+rVV10": 0.33, "rev-vdW-DF2": 0.32, "optB88-vdW": 0.38, "HSE06-D3(BJ)": 0.36, "spread": "0.06 eV (18%)"}, "vibrations": "calculated and from the clean face and estimated", "log10_prefactor_per_second_at_400_C": 13.2, "notes_on_the_results": {"doubts": ["The search met a form of the layer that lies 0.41 eV below the one that it was given, and its energies count from that."]}}, "log10_rate_of_the_fastest_reaction_per_site_per_second": {"r²SCAN+rVV10": [-0.8, -0.7, -0.7], "rev-vdW-DF2": [-2.0, -1.7, -1.5], "optB88-vdW": [1.0, 0.7, 0.5], "HSE06-D3(BJ)": [-0.2, -0.2, -0.3], "spread": [3.0, 2.4, 2.0]}, "other_reactions": [{"equation": "O–[C₈H₁₁O₂Si]* + MoCl₅ → O–MoCl₄* + [C₈H₁₁O₂Si]Cl, where the inhibitor's group is in square brackets", "r²SCAN+rVV10": {"top_eV": 1.31, "reaction_energy_with_the_by_product_in_the_gas_eV": 0.44}, "notes_on_the_results": {"doubts": ["The search met a form of the layer that lies 0.41 eV below the one that it was given, and its energies count from that."]}}], "notes_on_the_results": {"doubts": ["The search met a form of the layer that lies 0.41 eV below the one that it was given, and its energies count from that."]}}}, "comparison": {"about": "These are calculated steps on ideal slabs, and no forecast of whether or where a film grows, even where the methods agree. A rule that we built on such steps called 22 of 50 published cases of selective deposition rightly (44%), where always saying “no selectivity” gets 25. What follows comes from the same states as the rates above. The precursor's uptake is how often an empty site gains it for at least a second. Where the bound molecule stays that long, every collision is assumed to count, less any that a calculated saddle before that state turns back. Otherwise it's the collisions times the chance of its likeliest reaction that leaves its central atom there. It has a range where a product can fall back or carry that atom off, or where the whole molecule, if it ignored its neighbours, would fill most sites but leaves within a second, as the further step that uses that state up takes a second or no time. Where r²SCAN+rVV10 has a by-product leave within that second, its calculated exit is the further step, and gives no range. By our own criterion the inhibitor stays where a lone molecule takes the layer's form within 100 s at 100 Pa, and then can't return to the gas within a second. A form that loses an H to a metal, or an acidic one to a bare metallic nitride's N or a metal's adsorbed O (whose hop to the metal is assumed), stays instead unless it's over 0.2 eV uphill in free energy, with that H adsorbed or gone as H₂ at 0.1 Pa, and always where we lack the H's energy. The layer is then taken to be complete, unless heat removes one of its molecules, or takes one over the top of a scission on a metal (other than a β hydrogen's), within a second, which may only thin it, and the precursor then has no rate. Nor has it where a form that wouldn't last crosses such a top, or loses one of two fragments other than H, sooner than it returns to the gas. Otherwise, where no form stays the surface is taken to be clean, though a few molecules may still break there, and where only another form does, whose layer wasn't calculated, the precursor has no rate. A layer is full by our own cut-off on what a further molecule gains, and a missing molecule's site is as it was before the inhibitor came. Further bonds, cross-links and reactions of a molecule's leftover ligands are left out, and only a few sorts of loss were searched. A form that has given off a by-product is assumed not to return, though on a hydroxylated oxide it might, by taking a neighbouring OH's proton.", "the_inhibitor's_fate": {"Mo(110)": {"note": "These leave out its decomposition, which has no calculated rate.", "r²SCAN+rVV10": ["stays unless it decomposes", "stays unless it decomposes", "stays unless it decomposes"], "rev-vdW-DF2": ["stays unless it decomposes", "stays unless it decomposes", "stays unless it decomposes"], "optB88-vdW": ["stays unless it decomposes", "stays unless it decomposes", "stays unless it decomposes"]}, "SiO₂": {"r²SCAN+rVV10": ["reacts too slowly to stay", "reacts too slowly to stay", "reacts too slowly to stay"], "rev-vdW-DF2": ["reacts too slowly to stay", "reacts too slowly to stay", "reacts too slowly to stay"], "optB88-vdW": ["stays", "thins or decomposes", "thins or decomposes"], "HSE06-D3(BJ)": ["reacts too slowly to stay", "reacts too slowly to stay", "reacts too slowly to stay"], "ωB97M-V": ["reacts too slowly to stay", "reacts too slowly to stay", "reacts too slowly to stay"]}}, "log10_of_the_precursor's_uptake_on_Mo(110)_over_that_on_SiO₂": {"without the inhibitor": {"r²SCAN+rVV10": [1.0, 1.8, 2.2], "rev-vdW-DF2": [2.0, 2.5, 2.8], "optB88-vdW": [0.0, 0.4, 1.0], "spread": [2.0, 2.1, 1.8]}}, "at_400_C": {"the inhibitor": "By r²SCAN+rVV10, on Mo(110) the inhibitor stays unless it decomposes, and on SiO₂ it reacts too slowly to stay. On Mo(110) each of its molecules keeps a reactive group on its Si, whose further reactions are left out. On Mo(110) no rate is given for the layer's loss by heat. On SiO₂ the inhibitor would react in about 10^3.5 s, so a longer dose or a slightly lower barrier would leave some of it. By optB88-vdW, on SiO₂ it thins or decomposes. The film's own surface is like Mo(110), so in this model further doses of the inhibitor would fare on the film as they do there.", "without the inhibitor": "By r²SCAN+rVV10, on Mo(110) the precursor binds by 6.8 eV and stays, and is assumed to be taken up at every collision, which is an upper limit, as any barrier on its way in is left out. On SiO₂ the precursor is taken up by reacting (O–H* + MoCl₅ → O–MoCl₄* + HCl), at about 10^2 s⁻¹. On SiO₂ that reaction may have an easier way than the one that is given, so the rate may be too low. Its calculated uptake is at least tenfold faster on Mo(110) by r²SCAN+rVV10 and rev-vdW-DF2, but within tenfold on the two by optB88-vdW. It's over 1 s⁻¹ on both by all 3 methods."}}, "run_times": {"about": "Measured hours of all the calculations that this pair draws on, most of which other records share. A card is a GPU.", "programs": ["dft", "dft", "PET-MAD-S 1.6.0", "simple-dftd3 1.7"], "r²SCAN+rVV10": {"core_hours": 1796.29}, "rev-vdW-DF2": {"core_hours": 130.32}, "optB88-vdW": {"core_hours": 117.33}, "HSE06-D3(BJ)": {"core_hours": 97.55, "card_hours": 0.07}, "ωB97M-V": {"core_hours": 79.85, "card_hours": 0.07}, "searches, and other runs": {"core_hours": 550.42, "card_hours": 0.2}}}